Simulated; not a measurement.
{"formula": "BiSbO4", "space_group": "C2/c", "property": "relaxed structure and ground state", "method": {"name": "PBEsol", "program": "dft", "in_general": "The crystal is relaxed with density functional theory in a plane-wave PAW code, using PBEsol, a GGA functional, with spin. DFT starts from a learned potential's guess (PET-MAD or PET-OMat) where that lies near the starting structure, and from the starting structure too where the guess goes far. A few collinear magnetic orders are tried wherever a moment survives, and the relaxation keeps the starting symmetry unless such an order lowers it. All this is at 0 K, for perfectly ordered crystals, without zero-point energy, spin–orbit coupling, a Hubbard U or long-range dispersion forces.", "caveats": ["Spin–orbit coupling, which is left out, may narrow this gap. In our tests on 266 insulators with bismuth, pooled over methods from PBE and r²SCAN to hybrids and G₀W₀, it took 0.45 eV off the gap in the median, and up to 1.7."]}, "structure": {"cell": {"a": 11.998, "b": 4.934, "c": 5.501, "beta": 105.59}, "sites": [["Bi", "4e", 0, 0.2434, 0.25], ["Sb", "4c", 0.25, 0.25, 0], ["O", "8f", 0.0957, 0.0918, 0.9634], ["O", "8f", 0.1845, 0.456, 0.6765]], "relaxed_in": "PBEsol", "starting_structure": "a measured one from the Crystallography Open Database", "before_relaxation": {"space_group": "C2/c", "cell": {"a": 12.029, "b": 4.878, "c": 5.452, "beta": 105.29}, "sites": [["Bi", "4e", 0, 0.2375, 0.25], ["Sb", "4c", 0.25, 0.25, 0], ["O", "8f", 0.095, 0.091, 0.966], ["O", "8f", 0.188, 0.458, 0.678]]}}, "values": {"volume_Å3_per_atom": 13.07, "density_g_per_cm3": 8.36, "formation_energy_eV_per_atom": -1.426, "band_gap_eV": 2.74, "least_direct_gap_eV": 2.78, "magnetic_order": "none"}, "measured": ["Measured at 293 K: a = 12.029 Å, b = 4.878 Å, c = 5.452 Å and β = 105.29° (Acta Chemica Scandinavica, 1995; COD 1558107). The relaxed volume is 1.6% larger. In the measured cell, the relaxed fractional coordinates put every atom within 0.05 Å of its measured place."], "notes_on_the_results": {"notes": ["Relaxed BiSbO₄: space group C2/c, 12 atoms in the primitive cell, 13.07 Å³ per atom, 8.36 g/cm³", "Neighbours: Bi has 8 O (4 at 2.17 to 2.31 and 4 at 2.78 to 2.95 Å). Sb has 6 O (2 at 1.97 and 4 at 2.02 Å) [SbO₆ octahedron, angles 82 to 98°]. O1 has 1 Sb at 1.97 Å and 2 Bi at 2.17 and 2.31 Å. O2 has 2 Sb at 2.02 Å (133° apart) and 2 Bi at 2.78 and 2.95 Å. The shortest Bi–Sb distance is 3.62 Å, Bi–Bi 3.65 Å and Sb–Sb 3.69 Å.", "Formation energy: −1.426 eV per atom, from rhombohedral Bi (space group R-3m), rhombohedral Sb (space group R-3m) and O₂ molecules.", "Magnetism: no moments survive from a start with parallel spins.", "Band gap (PBEsol): 2.74 eV, indirect, from Γ to the zone-boundary point k = (1, 0, 0). The least direct gap is 2.78 eV, at a point near k = (0.58, 0, 0.04). Spin–orbit coupling, which is left out, may narrow this gap. In our tests on 266 insulators with bismuth, pooled over methods from PBE and r²SCAN to hybrids and G₀W₀, it took 0.45 eV off the gap in the median, and up to 1.7. Here k is in the reciprocal axes of the conventional cell."]}, "run_times": {"this_calculation": ["PBEsol single point, 2 runs (12 atoms): 20 s (60 k-points, spin-polarised) and 20 s (280 k-points) on 4 vCPUs (Intel Xeon).", "PBEsol relaxation (12 atoms, 60 k-points, 7 steps): 21 s on 4 vCPUs (Intel Xeon).", "PBEsol single point with band energies, 2 runs (12 atoms, 60 k-points): 7 s (bands at 22 k-points) and 24 s (bands at 134 k-points) on 4 vCPUs (Intel Xeon).", "Together these used 6.1 vCPU-minutes."]}}